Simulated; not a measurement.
{"formula": "ZnMnIn4S8", "space_group": "Cm", "property": "refractive index and optical absorption", "method": {"name": "r²SCAN+rVV10 by independent particles, moved to HSE06's gap, without excitons, local fields, phonons or spin–orbit coupling", "program": "dft", "known_error": "We have no test on magnets, and in our tests on 54 other crystals with direct gaps over 1.2 eV, it missed the refractive index measured below the gap by 3% on average."}, "notes": ["In a magnet one shift for all transitions is crude, and those within an ion's own shell, which colour many such crystals, are missing. Local fields would lower the index and the absorption most for light polarised perpendicular to its layers. In our tests on four layered semiconductors, that index less the one within the layers was 0.2 to 0.6 too high, so a large birefringence may be half the real one, and a small one many times too small or of the wrong sign.", "Spin–orbit coupling, which is left out, may change the gap and this spectrum.", "The onsets share the error of HSE06's gap. In our tests on eight chalcogenides of divalent manganese, HSE06 missed the measured gap by 0.3 eV on average, and was about 1 eV too narrow in the one oxide.", "The remaining notes are on the crystal's structure and ground state.", "Without a U, the gap in r²SCAN+rVV10 of a compound with moments on an open d shell can be several times too narrow.", "r²SCAN+rVV10 can choose the wrong magnetic order, or give one to a crystal that really has none."], "caution": "Some of these results are doubtful; see the notes after them.", "structure": {"cell": {"a": 24.998, "b": 3.879, "c": 6.701, "beta": 95.28}, "sites": [["Zn", "2a", 0, 0, 0], ["Mn", "2a", 0.1474, 0, 0.3855], ["In", "2a", 0.3007, 0, 0.7715], ["In", "2a", 0.4986, 0, 0.5113], ["In", "2a", 0.6453, 0, 0.8917], ["In", "2a", 0.7997, 0, 0.2678], ["S", "2a", 0.0945, 0, 0.0434], ["S", "2a", 0.2037, 0, 0.7354], ["S", "2a", 0.344, 0, 0.4513], ["S", "2a", 0.4657, 0, 0.8435], ["S", "2a", 0.5982, 0, 0.5323], ["S", "2a", 0.7033, 0, 0.2445], ["S", "2a", 0.8449, 0, 0.9515], ["S", "2a", 0.9632, 0, 0.3121]], "relaxed_in": "r²SCAN+rVV10", "starting_structure": "a calculated one from the Materials Project"}, "values": {"refractive_index_at_long_wavelengths": 2.42, "electronic_permittivity": 5.85, "refractive_index_at_589_nm": 2.58, "refractive_index_at_589_nm_by_polarisation": {"along b": 2.52, "perpendicular to the ab plane": 2.55, "along a": 2.67}, "birefringence_at_long_wavelengths": 0.097, "birefringence_at_589_nm": 0.15, "abbe_number": null, "onset_of_direct_absorption_at_1_per_μm_eV": 2.55, "onset_above_band_gap_eV": 0.9, "onset_of_direct_absorption_at_10_per_μm_eV": 3.27, "direct_absorption_at_589_nm_per_μm": 0.079, "efficiency_of_an_ideal_solar_cell_0.5_μm_thick_by_direct_absorption_percent": 8.2}, "ground_state": {"method": "r²SCAN+rVV10", "program": "dft", "energy_above_hull_meV_per_atom": 37, "magnetic_order": "antiferromagnetic"}, "notes_on_the_results": {"notes": ["Every transition is moved up by 0.84 eV, which makes the least direct gap 1.75 eV, as in HSE06. The band gap in HSE06 is 1.65 eV, and without phonons nothing is absorbed between the two.", "The transition across r²SCAN+rVV10's least direct gap is forbidden or nearly so: its Kane energy 2|p|²/m is under 0.01 eV. The first transition at that point whose mean Kane energy is 1 eV or more lies 0.78 eV higher.", "Direct absorption that is under 1 per μm, but can still matter in a thick piece, begins at the least direct gap of 1.75 eV.", "The polarisations' onsets lie close together: their spread, from where one reaches 1 per μm to where all do, is 0.06 eV.", "Up to 9 eV, the mean ε₂, smoothed, has peaks of 8.9 at 6.2 eV and 8.1 at 7.7 eV.", "Light of 589 nm lies above the direct gap, so the index there is the real part of a complex one, which we haven't tested and which can change fast with the wavelength. The mean index rises by 0.1904 from 656 to 486 nm, for an Abbe number of 8.3, which doesn't count, since the crystal absorbs at or near those wavelengths.", "Sunlight (AM1.5G) offers 24.0 mA/cm² above the band gap of 1.65 eV, of which a film 500 nm thick on a mirror, with no reflection at its front, absorbs 6.8 by direct transitions. With only the radiative loss of a perfect absorber with that gap, a film's efficiency would be 8.2%."]}, "run_times": {"this_property": ["HSE06 single point with band energies (28 atoms, 12 k-points, bands at 7 k-points, spin-polarised): 2.1 min on 32 vCPUs (AMD EPYC).", "r²SCAN+rVV10 single point with independent-particle optics, 2 runs (28 atoms, 60 k-points, spin-polarised): 1.7 min (1 k-point for the optics, 51 empty bands) and 82 min (130 empty bands) on 16 vCPUs (AMD EPYC).", "Together these used 23 vCPU-hours."]}}